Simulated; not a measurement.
{"material": "amorphous SiO₂/largely crystalline HfO₂ with an oxide layer of 75% Al and 25% Ba", "family": "dipole layers between amorphous silica and largely crystalline hafnia", "design": {"dopant": "Ba", "codopant": "Al", "share": 75}, "added_cations_1e14_per_cm2": {"Al": 5.44, "Ba": 1.81}, "method": "Learned potentials made this structure. NEP89 quenched the two films, and PET-MAD relaxed them, and then, with every mass set to 25 u, melted the middle of the stack at 5000 K, held it at 3200 K for 4.5 ps, cooled it to 1400 K in 9 ps and then to 100 K, and relaxed it. r²SCAN at 500 eV (PAW, Γ point, dipole correction) then relaxed it for up to 12 steps, towards 0.12 eV/Å. Atoms tagged 0 stayed where the potentials put them, and those tagged 2 moved as one body. The undoped stacks' and crystalline oxides' values were calculated beforehand in the DFT code, with the same PAW files. A threshold shift is the vacuum step of a blank, which is the same stack with a layer of HfO₂, less this stack's.", "check_against_measurements": "This method missed its check: for six elements, differences between mean shifts were 0.32 V off, where 0.25 was allowed and predicting no change gives 0.44. That supports a large change's direction, and not its size. The other quantities are unchecked. Measured with Al alone, in other stacks: +40 mV for each 10¹⁴/cm² (Suarez-Segovia et al., IEEE Electron Device Letters), and +0.12 V for 0.56 nm of its oxide (Zheng et al., IEEE Transactions on Electron Devices, 2022). No measured shift was compared for Ba.", "limits": "There is no silicon channel, gate metal or fixed charge, and the layer was put at the interface by hand. The potentials have no explicit long-range electrostatics. PET-MAD's energies favour large dipoles more than r²SCAN's do, so it probably exaggerates differences between layers. The slab's free faces can set its gap. The melt's height is fixed by an assumed volume for each oxide, which the added thickness mostly repeats.", "note": "This is one small glass. Its step scatters from glass to glass by 0.6 to 1.2 V, depending on the layer, so only the mean of many is a prediction. A state's shares are as the DFT code divides it among the atoms, and another division would give other shares.", "zero_of_the_shifts": "The blank only adds HfO₂ to HfO₂, which should shift nothing, yet its vacuum step lies 0.26 ± 0.05 V from that of the stack with no layer, for an unknown cause. So the zero of these shifts is unsure by about that much, and those from the blank were mostly more negative than the measured ones.", "threshold_shift_of_all_cells_V": {"mean": -0.43, "standard_error": 0.08, "cells": 127, "mean_from_the_stack_with_no_layer": -0.165}, "r2SCAN": {"vacuum_step_hafnia_less_silica_eV": -0.544, "slab_gap_eV": 4.07, "highest_filled_state_shares": {"O": 0.96, "Si": 0.0, "Hf": 0.04, "Al": 0.0, "Ba": 0.0}, "lowest_empty_state_shares": {"O": 0.43, "Si": 0.0, "Hf": 0.55, "Al": 0.01, "Ba": 0.01}, "threshold_shift_V": -0.808, "largest_force_left_eV_per_angstrom": 0.271, "dopants": {"Al": {"effective_coordination_number": 4.22, "oxygen_bond_angstrom": 1.784, "share_of_its_oxygens_on_Si": 0.37, "share_of_its_oxygens_on_Hf": 0.53}, "Ba": {"effective_coordination_number": 6.59, "oxygen_bond_angstrom": 2.869, "share_of_its_oxygens_on_Si": 0.36, "share_of_its_oxygens_on_Hf": 0.71}}, "Si_O_Si_bridges": 43, "oxygens_on_one_Si": 10, "O_O_bonds": 0}, "structure_from_the_learned_potentials": {"cell_angstrom": [10.5, 10.5, 28.0], "elements": "O O O O Si O O Si O Si O Si O O O O O Si Si O O Si Si Si O Si O O O Si O O O Si Si O O O Si O Si O O Si O Si O O Si O O O O O Si O O O O O O Si O Si Si O O O Si O O Si O O Hf O O O O O Hf O Hf Hf O O O Hf Hf O Hf Hf O O Hf Hf O O O O O O O O O Hf O O Hf Hf O O O O O O O Hf O O O Hf Hf Hf O Hf Hf O O O Hf O O O Hf O O O Hf O Hf O Hf O Al O Ba Al O O Al O Al O O O Al O O Al Ba O O", "tags": "1110101011001110101010100111111101010000011100000000000110011100111100011122121222121121222221111111221212212122121121211121112222122112211121221111111111111111111", "positions_angstrom": [[4.382, 5.178, 11.481], [7.912, 8.22, 9.595], [1.48, 3.109, 12.111], [5.884, 2.443, 5.283], [0.64, 1.971, 11.309], [0.564, 1.267, 5.198], [7.151, 1.524, 11.873], [8.22, 1.629, 8.083], [8.929, 5.947, 8.998], [4.581, 4.994, 9.917], [4.979, 0.571, 7.048], [3.121, 4.092, 7.466], [4.014, 7.619, 12.554], [1.32, 9.586, 9.709], [3.392, 9.89, 11.66], [8.508, 2.124, 5.043], [1.204, 8.381, 12.031], [9.2, 8.319, 5.66], [1.63, 8.209, 8.824], [8.0, 7.351, 5.054], [5.59, 0.935, 9.593], [5.835, 0.018, 8.301], [8.043, 7.962, 11.241], [1.862, 1.843, 8.56], [3.276, 1.653, 5.414], [4.58, 7.668, 8.819], [8.336, 2.173, 9.593], [3.305, 4.892, 8.88], [0.212, 4.905, 10.917], [10.062, 6.165, 10.144], [7.881, 4.017, 11.716], [0.718, 7.025, 9.416], [7.012, 6.582, 7.331], [0.784, 4.586, 12.43], [3.934, 6.487, 5.953], [3.123, 7.961, 9.45], [9.583, 1.3, 7.28], [5.411, 6.386, 5.258], [4.66, 1.943, 6.233], [0.157, 7.94, 5.011], [6.974, 6.236, 5.73], [9.623, 2.07, 11.804], [3.188, 1.882, 9.477], [8.205, 2.535, 11.164], [1.915, 0.639, 7.469], [9.534, 1.0, 5.676], [1.792, 3.168, 7.598], [2.84, 7.321, 5.094], [8.152, 7.243, 8.291], [7.395, 0.229, 7.895], [2.162, 9.77, 5.208], [4.149, 7.168, 7.394], [7.429, 4.682, 5.412], [3.195, 5.057, 6.178], [1.643, 8.293, 5.591], [4.525, 2.068, 11.71], [5.334, 6.418, 9.523], [9.048, 9.944, 5.409], [7.467, 2.858, 7.325], [9.355, 6.95, 11.39], [5.338, 3.558, 9.729], [5.765, 1.779, 12.71], [4.41, 3.12, 7.322], [1.981, 0.748, 5.823], [4.65, 2.13, 10.102], [0.705, 1.89, 9.697], [5.479, 8.992, 8.662], [1.142, 0.542, 11.975], [7.337, 3.072, 5.717], [9.196, 7.953, 7.263], [1.437, 8.235, 7.188], [1.889, 9.704, 11.246], [8.336, 3.197, 14.933], [9.171, 0.1, 17.85], [2.109, 0.387, 22.561], [0.357, 6.785, 22.985], [3.744, 8.256, 19.359], [2.113, 9.634, 20.977], [7.403, 2.357, 19.386], [5.61, 9.641, 20.973], [9.108, 0.388, 22.559], [5.61, 7.114, 21.174], [9.214, 1.716, 18.909], [5.609, 0.391, 22.558], [0.355, 2.848, 19.363], [10.22, 4.488, 13.644], [5.609, 1.864, 21.168], [4.101, 9.532, 13.629], [7.361, 8.228, 21.457], [7.36, 4.345, 22.93], [5.609, 5.64, 22.562], [0.361, 2.973, 21.459], [3.861, 4.344, 22.934], [0.768, 5.512, 18.903], [7.519, 4.477, 13.659], [9.346, 4.849, 18.472], [7.436, 8.465, 19.31], [3.474, 5.466, 18.659], [5.464, 8.591, 14.784], [7.509, 5.46, 18.572], [0.36, 4.343, 22.93], [9.11, 7.109, 21.164], [1.595, 3.711, 16.755], [7.363, 6.788, 22.984], [9.224, 3.081, 17.469], [7.36, 2.977, 21.456], [2.11, 7.106, 21.171], [0.404, 1.944, 14.786], [3.858, 8.226, 21.461], [9.172, 8.679, 18.176], [7.36, 9.595, 22.932], [0.358, 9.593, 22.928], [9.745, 5.495, 16.612], [2.11, 1.856, 21.17], [0.018, 9.855, 14.143], [7.972, 7.907, 16.538], [3.858, 6.786, 22.989], [5.51, 5.341, 18.107], [9.111, 1.859, 21.17], [5.543, 3.383, 17.58], [5.286, 5.415, 16.174], [6.296, 7.037, 15.531], [3.859, 2.977, 21.459], [10.226, 3.602, 15.542], [5.586, 7.39, 17.551], [2.1, 3.927, 18.64], [2.109, 5.637, 22.563], [5.609, 4.392, 20.975], [3.859, 1.536, 22.985], [3.861, 9.594, 22.934], [2.1, 7.135, 18.719], [7.359, 1.538, 22.983], [9.107, 9.637, 20.974], [5.51, 0.198, 17.974], [5.554, 8.909, 18.772], [9.111, 4.386, 20.973], [0.36, 1.534, 22.988], [3.67, 2.695, 19.343], [5.469, 1.963, 18.824], [8.662, 9.083, 12.27], [9.109, 5.639, 22.556], [10.34, 8.269, 16.59], [0.361, 8.222, 21.456], [2.112, 4.385, 20.978], [5.279, 6.481, 12.273], [1.958, 5.586, 12.92], [8.172, 0.502, 14.569], [1.202, 0.619, 14.023], [5.971, 3.036, 13.694], [2.488, 8.264, 14.376], [10.168, 8.508, 13.056], [8.027, 6.214, 14.651], [1.239, 8.01, 15.559], [2.222, 7.339, 16.846], [0.33, 8.164, 19.257], [0.003, 7.282, 14.328], [9.29, 6.966, 15.67], [5.802, 5.701, 13.751], [2.869, 0.432, 14.348], [2.365, 7.265, 12.933], [3.772, 4.007, 14.707], [5.606, 0.421, 13.534], [6.689, 7.349, 11.76]]}, "structure_after_r2SCAN": {"cell_angstrom": [10.5, 10.5, 28.0], "elements": "O O O O Si O O Si O Si O Si O O O O O Si Si O O Si Si Si O Si O O O Si O O O Si Si O O O Si O Si O O Si O Si O O Si O O O O O Si O O O O O O Si O Si Si O O O Si O O Si O O Hf O O O O O Hf O Hf Hf O O O Hf Hf O Hf Hf O O Hf Hf O O O O O O O O O Hf O O Hf Hf O O O O O O O Hf O O O Hf Hf Hf O Hf Hf O O O Hf O O O Hf O O O Hf O Hf O Hf O Al O Ba Al O O Al O Al O O O Al O O Al Ba O O", "tags": "1110101011001110101010100111111101010000011100000000000110011100111100011122121222121121222221111111221212212122121121211121112222122112211121221111111111111111111", "positions_angstrom": [[4.352, 5.139, 11.403], [7.882, 8.216, 9.584], [1.537, 2.975, 11.945], [5.884, 2.443, 5.283], [0.566, 1.866, 11.271], [0.564, 1.267, 5.198], [7.11, 1.447, 11.886], [8.22, 1.629, 8.083], [8.908, 5.945, 9.008], [4.598, 4.978, 9.861], [4.979, 0.571, 7.048], [3.121, 4.092, 7.466], [3.984, 7.658, 12.358], [1.218, 9.516, 9.674], [3.245, 9.932, 11.656], [8.508, 2.124, 5.043], [1.183, 8.237, 11.922], [9.2, 8.319, 5.66], [1.614, 8.163, 8.812], [8.0, 7.351, 5.054], [5.582, 0.92, 9.589], [5.835, 0.018, 8.301], [7.991, 7.935, 11.217], [1.862, 1.843, 8.56], [3.276, 1.653, 5.414], [4.573, 7.673, 8.817], [8.275, 2.176, 9.604], [3.305, 4.9, 8.859], [0.12, 4.835, 10.926], [10.07, 6.122, 10.128], [7.666, 3.946, 11.821], [0.756, 6.913, 9.371], [7.012, 6.582, 7.331], [0.882, 4.447, 12.339], [3.934, 6.487, 5.953], [3.114, 7.972, 9.436], [9.583, 1.3, 7.28], [5.411, 6.386, 5.258], [4.66, 1.943, 6.233], [0.157, 7.94, 5.011], [6.974, 6.236, 5.73], [9.58, 2.138, 11.767], [3.187, 1.901, 9.445], [8.114, 2.527, 11.194], [1.915, 0.639, 7.469], [9.534, 1.0, 5.676], [1.792, 3.168, 7.598], [2.84, 7.321, 5.094], [8.152, 7.243, 8.291], [7.395, 0.229, 7.895], [2.162, 9.77, 5.208], [4.149, 7.168, 7.394], [7.429, 4.682, 5.412], [3.195, 5.057, 6.178], [1.643, 8.293, 5.591], [4.478, 1.994, 11.654], [5.341, 6.417, 9.496], [9.048, 9.944, 5.409], [7.467, 2.858, 7.325], [9.389, 7.0, 11.346], [5.352, 3.54, 9.685], [5.672, 1.596, 12.66], [4.41, 3.12, 7.322], [1.981, 0.748, 5.823], [4.644, 2.126, 10.069], [0.678, 1.781, 9.662], [5.476, 8.991, 8.649], [0.912, 0.394, 11.967], [7.337, 3.072, 5.717], [9.196, 7.953, 7.263], [1.437, 8.235, 7.188], [1.778, 9.63, 11.214], [8.214, 2.974, 14.712], [8.766, -0.331, 17.574], [1.807, -0.434, 22.234], [0.054, 5.965, 22.658], [3.452, 7.52, 19.05], [1.81, 8.813, 20.649], [7.038, 1.766, 19.042], [5.308, 8.82, 20.646], [8.806, -0.433, 22.232], [5.307, 6.293, 20.847], [8.915, 1.279, 18.582], [5.307, -0.43, 22.23], [0.217, 1.993, 19.049], [10.576, 4.206, 13.702], [5.307, 1.043, 20.84], [3.998, 9.412, 13.62], [7.058, 7.407, 21.13], [7.058, 3.525, 22.603], [5.307, 4.82, 22.235], [0.059, 2.152, 21.132], [3.558, 3.524, 22.606], [0.546, 4.802, 18.679], [7.08, 4.271, 13.78], [9.046, 4.54, 18.269], [7.104, 7.789, 19.004], [3.218, 4.784, 18.159], [5.342, 8.468, 14.781], [7.145, 4.895, 18.552], [0.057, 3.522, 22.603], [8.808, 6.288, 20.837], [1.389, 3.165, 16.47], [7.06, 5.967, 22.657], [8.978, 2.796, 17.314], [7.058, 2.157, 21.129], [1.807, 6.286, 20.844], [0.01, 1.493, 14.668], [3.556, 7.405, 21.134], [8.888, 8.239, 17.994], [7.058, 8.775, 22.605], [0.056, 8.772, 22.6], [9.481, 5.192, 16.436], [1.807, 1.036, 20.842], [0.148, 9.397, 14.14], [7.735, 7.42, 16.467], [3.555, 5.965, 22.662], [5.374, 4.68, 17.717], [8.808, 1.039, 20.842], [5.055, 2.722, 17.16], [5.93, 4.704, 15.846], [6.12, 6.778, 15.364], [3.557, 2.156, 21.131], [10.081, 3.281, 15.382], [5.156, 6.72, 17.208], [1.85, 3.239, 18.386], [1.807, 4.816, 22.235], [5.307, 3.571, 20.648], [3.556, 0.716, 22.658], [3.558, 8.774, 22.607], [1.832, 6.452, 18.352], [7.056, 0.717, 22.655], [8.805, 8.816, 20.647], [5.167, -0.468, 17.698], [5.232, 8.249, 18.487], [8.808, 3.565, 20.646], [0.057, 0.714, 22.661], [3.363, 1.959, 19.042], [5.151, 1.326, 18.45], [8.612, 9.031, 12.27], [8.807, 4.818, 22.229], [10.02, 8.044, 16.332], [0.058, 7.402, 21.129], [1.809, 3.564, 20.65], [5.203, 6.463, 12.172], [2.038, 5.492, 12.698], [8.104, 0.171, 14.497], [1.079, 0.354, 13.986], [5.668, 2.778, 13.743], [2.437, 8.072, 14.292], [10.105, 8.197, 12.88], [7.862, 6.068, 14.348], [0.963, 7.892, 15.28], [1.805, 6.928, 16.538], [-0.019, 7.376, 18.933], [-0.136, 6.945, 14.113], [9.125, 6.66, 15.451], [5.429, 5.675, 13.697], [2.759, 0.353, 14.324], [2.391, 7.16, 12.803], [3.493, 3.686, 14.699], [5.556, 0.184, 13.38], [6.683, 7.252, 11.74]]}, "run_times": ["melt and quench of 2 cells with the learned potential PET-MAD, 64 runs (163 atoms): 2,420 to 5,878 s each on 4 vCPUs (AMD EPYC, Intel Xeon).", "r²SCAN relaxation, 127 runs (163 atoms): 106 to 1,000 s each on 16 vCPUs (AMD EPYC, Intel Xeon).", "HSE06 single point, 4 runs (163 atoms): 404 to 1,352 s each on 16 vCPUs (AMD EPYC, Intel Xeon)."]}